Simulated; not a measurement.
{"formula": "C7H3Br2N", "space_group": "C2/m", "property": "orbital make-up of the electronic states", "method": {"name": "r²SCAN+rVV10, with Löwdin's projections of the states", "program": "our DFT code", "known_error": "In our tests on 61 crystals, our DFT code and VASP agreed within 0.05 eV on a centre and 1 point on a share nine times in ten, but another choice of orbitals often changes a share by 10 to 60% of itself, and typically moves a centre by 0.1 eV, or by 0.3 for an early metal's d and 0.7 for a metal's p."}, "notes": ["Our DFT code projects the states on free atoms' orbitals, made orthogonal by Löwdin's method, and our own script averages over energy, so counts and shares are approximate.", "A shell's centre is the mean energy of the middle 80% of its filled states, over all its element's atoms, and its marks are the means around their 10% and 90% points. Its count includes its share of the bonds, so a formally empty shell has one too.", "What a shell has below the lowest energy that is counted, as in the 2s bands of N, O and F, is left out, so its count can be short.", "Energies are from the valence-band top, and states are counted down to −12 eV. A shell may have gaps between its marks, so its centre is a mean and needn't be a level. Weight in a distant band can pull a mark far out, and the centre too.", "The shares of the highest filled and the lowest empty state are means over any states that are degenerate with them. Those within 0.3 eV can differ, since a flatter band nearby can outweigh that state.", "The rest of the states lies in shells that aren't named, such as most elements' outer s, or in no orbital, as between the atoms.", "These states are calculated without spin–orbit coupling, which would split Br 4p.", "The remaining notes are on the crystal's structure and ground state.", "In a crystal of molecules, the gap in r²SCAN+rVV10 was typically 35 to 45% narrower than by G₀W₀ in our tests."], "values": {"filled_shells": {"C 2p": {"electrons_per_atom": 2.7, "centre_eV": -4.67, "lower_mark_eV": -9.5, "upper_mark_eV": -0.9}, "H 1s": {"electrons_per_atom": 0.7, "centre_eV": -5.42, "lower_mark_eV": -9.5, "upper_mark_eV": -3.2}, "N 2p": {"electrons_per_atom": 3.5, "centre_eV": -2.98, "lower_mark_eV": -3.8, "upper_mark_eV": -1.4}, "Br 4p": {"electrons_per_atom": 5.0, "centre_eV": -2.21, "lower_mark_eV": -5.5, "upper_mark_eV": -0.5}}, "shares_within_0.3_eV_of_the_valence_band_top_percent": {"C 2p": 55, "Br 4p": 44, "N 2p": 1, "the rest": 1}, "shares_within_0.3_eV_of_the_conduction_band_bottom_percent": {"C 2p": 76, "N 2p": 18, "Br 4p": 2, "the rest": 4}, "shares_of_the_highest_filled_state_percent": {"C 2p": 55, "Br 4p": 44}, "shares_of_the_lowest_empty_state_percent": {"C 2p": 74, "N 2p": 19, "Br 4p": 2, "the rest": 5}}, "structure": {"cell": {"a": 18.125, "b": 21.079, "c": 3.878, "beta": 101.48}, "sites": [["C", "4g", 0, 0.1122, 0], ["C", "4g", 0, 0.2447, 0], ["C", "4g", 0, 0.312, 0], ["C", "4i", 0.183, 0, 0.5837], ["C", "4i", 0.254, 0, 0.4824], ["C", "4i", 0.3938, 0, 0.2843], ["C", "8j", 0.0604, 0.1446, 0.9115], ["C", "8j", 0.06, 0.2103, 0.9124], ["C", "8j", 0.1402, 0.4425, 0.6656], ["C", "8j", 0.2095, 0.4429, 0.5672], ["H", "4g", 0, 0.0608, 0], ["H", "4i", 0.4478, 0, 0.2043], ["H", "8j", 0.1068, 0.1188, 0.8405], ["H", "8j", 0.1127, 0.3981, 0.7024], ["N", "4g", 0, 0.367, 0], ["N", "4i", 0.1253, 0, 0.669], ["Br", "8j", 0.1413, 0.256, 0.7959], ["Br", "8j", 0.2434, 0.1339, 0.514]], "relaxed_in": "r²SCAN+rVV10", "starting_structure": "a measured one from the Crystallography Open Database"}, "ground_state": {"method": "r²SCAN+rVV10", "program": "our DFT code", "energy_above_hull_meV_per_atom": 361, "magnetic_order": "none"}, "run_times": {"this_property": ["Our DFT code, r²SCAN+rVV10 single point with density of states (52 atoms, 63 k-points, 240-point k-mesh for the density of states): 85 s on 16 vCPUs (AMD EPYC)."]}}